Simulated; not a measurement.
{"material": "amorphous Hf₀.₆Al₀.₄O₁.₈ on GaN", "family": "amorphous insulators on GaN and silicon carbide", "design": {"channel": "GaN", "host": "Hf", "guest": "Al", "share": 0.4, "nitrogen": 0}, "what": "one periodic stack of amorphous Hf₀.₆Al₀.₄O₁.₈ and GaN(0001), with two interfaces", "formula": "Al16Ga120Hf24H18N120O81", "method": "Quenched from the melt with the learned potential PET-MAD, and partly relaxed in r²SCAN with the channel's inner planes held. The barriers use this stack's line-up, HSE06 edges for the channel, and dielectric-dependent PBE0 edges for the vibrating glass. The channel is two mirrored halves, whose backs are capped with hydrogen and face each other across a gap.", "check_against_measurements": {"summary": "Barriers for holes were compared with 18 photoemission values from three groups, mostly of simple oxides on GaN. A change of insulator within one group's values was 0.63 eV off, against 1.03 eV for predicting no change, but among the metal oxides alone it was hardly better than predicting no change. Barriers for electrons failed the same check (1.6 eV off, no better than no change), and oxynitrides, the interface's own dipole and the other properties are unchecked.", "properties": {"barrier for holes": {"bar": "missed, with an error in a change of 0.63 eV, where 0.5 was allowed and predicting no change gives 1.03", "least_change_taken_as_resolved": "0.65 eV"}}, "failed": {"barrier for electrons": "an error in a change of 1.63 eV, against a bar of 0.50 and 1.60 for predicting no change"}}, "known_limit": "Against 12 measured cases on GaN and SiC, ten of this method's conduction edges were within about 0.8 eV, as often high as low. MgO's was about 3 eV too low, and that of an oxide of Al and Ti 1.5 eV too high. So a change in the barrier for electrons between insulators was no better than predicting none.", "caveats": ["By our own rule, a cell is partly crystallised if its cations' strongest Bragg peak is over half a perfect crystal's. Glassy ones have 0.15 to 0.4 of it, and some lie between.", "The hybrid's gaps of these glasses can miss those of real films by about 2 eV either way. Silica's is 9.9 eV against a measured 8.9 (Afanas'ev and Stesmans, 2000), and MgO's barriers on GaN are 2.3 eV for holes and 0.1 for electrons, against a measured 1.2 and 2.8 (Supardan and colleagues, 2019)."], "against_photoemission": "This very pair wasn't compared. In the check's HfO₂ on GaN, the barrier for holes is 0.31 eV above the median of 2 series of measurements (whose values span 1.3 eV). This design may miss by another amount.", "quench_ps": 13.8, "partly_crystallised": false, "strongest_bragg_peak_of_the_cations": 0.266, "barriers_ev": {"electrons": 2.228, "holes": 1.205}, "r2scan_gap_at_one_k_point_ev": 2.429, "largest_force_left_ev_angstrom": 0.065, "structure_from_learned_potential": {"lattice_angstrom": [[9.567, 5.524, 0.0], [-9.567, 5.524, 0.0], [0.0, 0.0, 46.083]], "sites_fractional": [["Ga", 0.9906, 0.5019, 0.6087], ["Ga", 0.1623, 0.8382, 0.6098], ["Ga", 0.9903, 0.9984, 0.6093], ["Ga", 0.1617, 0.3378, 0.6089], ["Ga", 0.3309, 0.6754, 0.6119], ["Ga", 0.3241, 0.169, 0.6075], ["Ga", 0.4955, 0.5017, 0.6081], ["Ga", 0.6604, 0.833, 0.6097], ["Ga", 0.5015, 0.0055, 0.6042], ["Ga", 0.6598, 0.3314, 0.6076], ["Ga", 0.8203, 0.6631, 0.6087], ["Ga", 0.8312, 0.1702, 0.6078], ["N", 0.1622, 0.6701, 0.5968], ["N", 0.3294, 0.0038, 0.5944], ["N", 0.1553, 0.1671, 0.5944], ["N", 0.3286, 0.5062, 0.5961], ["N", 0.496, 0.833, 0.5946], ["N", 0.4935, 0.3335, 0.5948], ["N", 0.6588, 0.668, 0.5941], ["N", 0.8266, 0.9998, 0.5953], ["N", 0.668, 0.1718, 0.5926], ["N", 0.8255, 0.5002, 0.5941], ["N", 0.9921, 0.831, 0.5961], ["N", 0.9977, 0.3382, 0.5948], ["Ga", 0.1667, 0.6672, 0.5534], ["Ga", 0.3321, 0.0003, 0.5521], ["Ga", 0.1646, 0.1667, 0.5523], ["Ga", 0.3326, 0.5014, 0.5531], ["Ga", 0.4996, 0.8318, 0.5524], ["Ga", 0.4994, 0.3335, 0.5523], ["Ga", 0.6658, 0.667, 0.5523], ["Ga", 0.8323, 0.9996, 0.5528], ["Ga", 0.6678, 0.168, 0.5513], ["Ga", 0.8326, 0.5001, 0.5522], ["Ga", 0.999, 0.8328, 0.5531], ["Ga", 0.0, 0.3341, 0.5525], ["N", 0.0, 0.5, 0.5386], ["N", 0.1667, 0.8333, 0.5386], ["N", 0.0, 0.0, 0.5386], ["N", 0.1667, 0.3333, 0.5386], ["N", 0.3333, 0.6667, 0.5386], ["N", 0.3333, 0.1667, 0.5386], ["N", 0.5, 0.5, 0.5386], ["N", 0.6667, 0.8333, 0.5386], ["N", 0.5, 0.0, 0.5386], ["N", 0.6667, 0.3333, 0.5386], ["N", 0.8333, 0.6667, 0.5386], ["N", 0.8333, 0.1667, 0.5386], ["Ga", 0.0, 0.5, 0.4961], ["Ga", 0.1667, 0.8333, 0.4961], ["Ga", 0.0, 0.0, 0.4961], ["Ga", 0.1667, 0.3333, 0.4961], ["Ga", 0.3333, 0.6667, 0.4961], ["Ga", 0.3333, 0.1667, 0.4961], ["Ga", 0.5, 0.5, 0.4961], ["Ga", 0.6667, 0.8333, 0.4961], ["Ga", 0.5, 0.0, 0.4961], ["Ga", 0.6667, 0.3333, 0.4961], ["Ga", 0.8333, 0.6667, 0.4961], ["Ga", 0.8333, 0.1667, 0.4961], ["N", 0.1667, 0.6667, 0.4822], ["N", 0.3333, 1.0, 0.4822], ["N", 0.1667, 0.1667, 0.4822], ["N", 0.3333, 0.5, 0.4822], ["N", 0.5, 0.8333, 0.4822], ["N", 0.5, 0.3333, 0.4822], ["N", 0.6667, 0.6667, 0.4822], ["N", 0.8333, 1.0, 0.4822], ["N", 0.6667, 0.1667, 0.4822], ["N", 0.8333, 0.5, 0.4822], ["N", 0.0, 0.8333, 0.4822], ["N", 1.0, 0.3333, 0.4822], ["Ga", 0.1667, 0.6667, 0.4398], ["Ga", 0.3333, 1.0, 0.4398], ["Ga", 0.1667, 0.1667, 0.4398], ["Ga", 0.3333, 0.5, 0.4398], ["Ga", 0.5, 0.8333, 0.4398], ["Ga", 0.5, 0.3333, 0.4398], ["Ga", 0.6667, 0.6667, 0.4398], ["Ga", 0.8333, 1.0, 0.4398], ["Ga", 0.6667, 0.1667, 0.4398], ["Ga", 0.8333, 0.5, 0.4398], ["Ga", 0.0, 0.8333, 0.4398], ["Ga", 1.0, 0.3333, 0.4398], ["N", 0.0, 0.5, 0.4259], ["N", 0.1667, 0.8333, 0.4259], ["N", 0.0, 0.0, 0.4259], ["N", 0.1667, 0.3333, 0.4259], ["N", 0.3333, 0.6667, 0.4259], ["N", 0.3333, 0.1667, 0.4259], ["N", 0.5, 0.5, 0.4259], ["N", 0.6667, 0.8333, 0.4259], ["N", 0.5, 0.0, 0.4259], ["N", 0.6667, 0.3333, 0.4259], ["N", 0.8333, 0.6667, 0.4259], ["N", 0.8333, 0.1667, 0.4259], ["Ga", 0.0, 0.5, 0.3834], ["Ga", 0.1667, 0.8333, 0.3834], ["Ga", 0.0, 0.0, 0.3834], ["Ga", 0.1667, 0.3333, 0.3834], ["Ga", 0.3333, 0.6667, 0.3834], ["Ga", 0.3333, 0.1667, 0.3834], ["Ga", 0.5, 0.5, 0.3834], ["Ga", 0.6667, 0.8333, 0.3834], ["Ga", 0.5, 0.0, 0.3834], ["Ga", 0.6667, 0.3333, 0.3834], ["Ga", 0.8333, 0.6667, 0.3834], ["Ga", 0.8333, 0.1667, 0.3834], ["N", 0.1667, 0.6667, 0.3695], ["N", 0.3333, 1.0, 0.3695], ["N", 0.1667, 0.1667, 0.3695], ["N", 0.3333, 0.5, 0.3695], ["N", 0.5, 0.8333, 0.3695], ["N", 0.5, 0.3333, 0.3695], ["N", 0.6667, 0.6667, 0.3695], ["N", 0.8333, 1.0, 0.3695], ["N", 0.6667, 0.1667, 0.3695], ["N", 0.8333, 0.5, 0.3695], ["N", 0.0, 0.8333, 0.3695], ["N", 1.0, 0.3333, 0.3695], ["H", 0.3333, 1.0, 0.3474], ["H", 0.1667, 0.1667, 0.3474], ["H", 0.3333, 0.5, 0.3474], ["H", 0.5, 0.8333, 0.3474], ["H", 0.6667, 0.6667, 0.3474], ["H", 0.6667, 0.1667, 0.3474], ["H", 0.8333, 0.5, 0.3474], ["H", 0.0, 0.8333, 0.3474], ["H", 1.0, 0.3333, 0.3474], ["Ga", 0.0036, 0.4959, 0.0013], ["Ga", 0.1694, 0.8266, 0.9989], ["Ga", 0.9971, 0.9917, 0.0004], ["Ga", 0.1656, 0.3304, 0.0027], ["Ga", 0.3386, 0.6632, 0.0001], ["Ga", 0.3332, 0.1641, 0.0004], ["Ga", 0.5007, 0.4937, 0.0015], ["Ga", 0.672, 0.8305, 0.9996], ["Ga", 0.506, 0.9983, 0.9983], ["Ga", 0.6665, 0.3278, 0.9999], ["Ga", 0.8369, 0.6606, 0.0013], ["Ga", 0.8348, 0.1627, 0.9993], ["N", 0.1721, 0.663, 0.0144], ["N", 0.3365, 0.9973, 0.012], ["N", 0.1647, 0.1606, 0.0139], ["N", 0.3351, 0.4967, 0.0144], ["N", 0.5044, 0.8309, 0.0133], ["N", 0.4987, 0.3281, 0.015], ["N", 0.6688, 0.6623, 0.0135], ["N", 0.8349, 0.9964, 0.0143], ["N", 0.6679, 0.1621, 0.0137], ["N", 0.8346, 0.4938, 0.0142], ["N", 0.0045, 0.8297, 0.0139], ["N", 0.9979, 0.3277, 0.0148], ["Ga", 0.1676, 0.6665, 0.0564], ["Ga", 0.3341, 0.9995, 0.0555], ["Ga", 0.1664, 0.1654, 0.0565], ["Ga", 0.3338, 0.5002, 0.0568], ["Ga", 0.5009, 0.8335, 0.0559], ["Ga", 0.5, 0.3326, 0.0567], ["Ga", 0.6671, 0.6666, 0.0563], ["Ga", 0.8336, 0.9999, 0.0563], ["Ga", 0.6668, 0.1659, 0.0559], ["Ga", 0.8332, 0.4988, 0.0564], ["Ga", 0.0012, 0.8332, 0.0563], ["Ga", 0.9989, 0.3322, 0.0568], ["N", 0.0, 0.5, 0.0702], ["N", 0.1667, 0.8333, 0.0702], ["N", 0.0, 0.0, 0.0702], ["N", 0.1667, 0.3333, 0.0702], ["N", 0.3333, 0.6667, 0.0702], ["N", 0.3333, 0.1667, 0.0702], ["N", 0.5, 0.5, 0.0702], ["N", 0.6667, 0.8333, 0.0702], ["N", 0.5, 0.0, 0.0702], ["N", 0.6667, 0.3333, 0.0702], ["N", 0.8333, 0.6667, 0.0702], ["N", 0.8333, 0.1667, 0.0702], ["Ga", 0.0, 0.5, 0.1127], ["Ga", 0.1667, 0.8333, 0.1127], ["Ga", 0.0, 0.0, 0.1127], ["Ga", 0.1667, 0.3333, 0.1127], ["Ga", 0.3333, 0.6667, 0.1127], ["Ga", 0.3333, 0.1667, 0.1127], ["Ga", 0.5, 0.5, 0.1127], ["Ga", 0.6667, 0.8333, 0.1127], ["Ga", 0.5, 0.0, 0.1127], ["Ga", 0.6667, 0.3333, 0.1127], ["Ga", 0.8333, 0.6667, 0.1127], ["Ga", 0.8333, 0.1667, 0.1127], ["N", 0.1667, 0.6667, 0.1266], ["N", 0.3333, 1.0, 0.1266], ["N", 0.1667, 0.1667, 0.1266], ["N", 0.3333, 0.5, 0.1266], ["N", 0.5, 0.8333, 0.1266], ["N", 0.5, 0.3333, 0.1266], ["N", 0.6667, 0.6667, 0.1266], ["N", 0.8333, 1.0, 0.1266], ["N", 0.6667, 0.1667, 0.1266], ["N", 0.8333, 0.5, 0.1266], ["N", 0.0, 0.8333, 0.1266], ["N", 1.0, 0.3333, 0.1266], ["Ga", 0.1667, 0.6667, 0.1691], ["Ga", 0.3333, 1.0, 0.1691], ["Ga", 0.1667, 0.1667, 0.1691], ["Ga", 0.3333, 0.5, 0.1691], ["Ga", 0.5, 0.8333, 0.1691], ["Ga", 0.5, 0.3333, 0.1691], ["Ga", 0.6667, 0.6667, 0.1691], ["Ga", 0.8333, 1.0, 0.1691], ["Ga", 0.6667, 0.1667, 0.1691], ["Ga", 0.8333, 0.5, 0.1691], ["Ga", 0.0, 0.8333, 0.1691], ["Ga", 1.0, 0.3333, 0.1691], ["N", 0.0, 0.5, 0.183], ["N", 0.1667, 0.8333, 0.183], ["N", 0.0, 0.0, 0.183], ["N", 0.1667, 0.3333, 0.183], ["N", 0.3333, 0.6667, 0.183], ["N", 0.3333, 0.1667, 0.183], ["N", 0.5, 0.5, 0.183], ["N", 0.6667, 0.8333, 0.183], ["N", 0.5, 0.0, 0.183], ["N", 0.6667, 0.3333, 0.183], ["N", 0.8333, 0.6667, 0.183], ["N", 0.8333, 0.1667, 0.183], ["Ga", 0.0, 0.5, 0.2254], ["Ga", 0.1667, 0.8333, 0.2254], ["Ga", 0.0, 0.0, 0.2254], ["Ga", 0.1667, 0.3333, 0.2254], ["Ga", 0.3333, 0.6667, 0.2254], ["Ga", 0.3333, 0.1667, 0.2254], ["Ga", 0.5, 0.5, 0.2254], ["Ga", 0.6667, 0.8333, 0.2254], ["Ga", 0.5, 0.0, 0.2254], ["Ga", 0.6667, 0.3333, 0.2254], ["Ga", 0.8333, 0.6667, 0.2254], ["Ga", 0.8333, 0.1667, 0.2254], ["N", 0.1667, 0.6667, 0.2393], ["N", 0.3333, 1.0, 0.2393], ["N", 0.1667, 0.1667, 0.2393], ["N", 0.3333, 0.5, 0.2393], ["N", 0.5, 0.8333, 0.2393], ["N", 0.5, 0.3333, 0.2393], ["N", 0.6667, 0.6667, 0.2393], ["N", 0.8333, 1.0, 0.2393], ["N", 0.6667, 0.1667, 0.2393], ["N", 0.8333, 0.5, 0.2393], ["N", 0.0, 0.8333, 0.2393], ["N", 1.0, 0.3333, 0.2393], ["H", 0.3333, 1.0, 0.2615], ["H", 0.1667, 0.1667, 0.2615], ["H", 0.3333, 0.5, 0.2615], ["H", 0.5, 0.8333, 0.2615], ["H", 0.6667, 0.6667, 0.2615], ["H", 0.6667, 0.1667, 0.2615], ["H", 0.8333, 0.5, 0.2615], ["H", 0.0, 0.8333, 0.2615], ["H", 1.0, 0.3333, 0.2615], ["O", 0.5268, 0.7267, 0.7976], ["O", 0.1712, 0.3588, 0.6505], ["O", 0.8137, 0.5782, 0.9082], ["O", 0.6934, 0.3172, 0.8072], ["O", 0.8192, 0.1381, 0.96], ["O", 0.942, 0.393, 0.8], ["Al", 0.7885, 0.6653, 0.7199], ["O", 0.6075, 0.6474, 0.9169], ["O", 0.8364, 0.818, 0.7976], ["O", 0.9973, 0.9887, 0.9593], ["Al", 0.8301, 0.2902, 0.8861], ["O", 0.9487, 0.4212, 0.9088], ["Hf", 0.6802, 0.8111, 0.7689], ["O", 0.7763, 0.3859, 0.863], ["O", 0.1567, 0.0915, 0.8997], ["Al", 0.316, 0.6462, 0.6867], ["Al", 0.8235, 0.9252, 0.6728], ["O", 0.5341, 0.0259, 0.6432], ["Al", 0.4974, 0.3258, 0.9465], ["Hf", 0.0676, 0.1747, 0.872], ["Hf", 0.1229, 0.4394, 0.9296], ["O", 0.6491, 0.5142, 0.6983], ["O", 0.3716, 0.0844, 0.7929], ["O", 0.4512, 0.6064, 0.6943], ["O", 0.2285, 0.3109, 0.8513], ["O", 0.9541, 0.4848, 0.6482], ["O", 0.3437, 0.7265, 0.6514], ["O", 0.0979, 0.0595, 0.7], ["O", 0.4692, 0.396, 0.8059], ["Hf", 0.3594, 0.4656, 0.8256], ["O", 0.3238, 0.1896, 0.9593], ["O", 0.786, 0.9184, 0.9061], ["O", 0.6527, 0.3066, 0.6477], ["O", 0.679, 0.1432, 0.9022], ["O", 0.3621, 0.8366, 0.8273], ["O", 0.2905, 0.4622, 0.748], ["Hf", 0.8141, 0.7732, 0.9314], ["Al", 0.8463, 0.4372, 0.8248], ["Al", 0.7925, 0.5581, 0.871], ["O", 0.1822, 0.9083, 0.739], ["O", 0.5103, 0.9676, 0.9577], ["O", 0.7723, 0.7745, 0.6937], ["Al", 0.6784, 0.1711, 0.6636], ["O", 0.0501, 0.2413, 0.9118], ["Hf", 0.0211, 0.8942, 0.7661], ["O", 0.3647, 0.6585, 0.9591], ["O", 0.4524, 0.6431, 0.8519], ["O", 0.3127, 0.0481, 0.6892], ["Hf", 0.1044, 0.7029, 0.7226], ["Hf", 0.6991, 0.1073, 0.727], ["O", 0.2804, 0.183, 0.6463], ["Al", 0.4908, 0.7932, 0.828], ["Hf", 0.7909, 0.4807, 0.6723], ["Hf", 0.9291, 0.8168, 0.834], ["O", 0.4501, 0.295, 0.7457], ["O", 0.1047, 0.5891, 0.7541], ["Al", 0.8019, 0.0533, 0.8385], ["O", 0.0944, 0.8772, 0.805], ["Al", 0.1539, 0.9306, 0.8953], ["O", 0.6309, 0.3124, 0.9618], ["O", 0.8044, 0.3063, 0.6922], ["Al", 0.624, 0.6395, 0.6702], ["Hf", 0.6101, 0.76, 0.8815], ["O", 0.3164, 0.7911, 0.7053], ["Al", 0.4485, 0.5783, 0.9377], ["Hf", 0.9847, 0.6183, 0.9322], ["Hf", 0.4494, 0.4762, 0.7278], ["Hf", 0.1399, 0.1583, 0.9407], ["Hf", 0.3767, 0.9255, 0.6721], ["O", 0.1371, 0.1138, 0.7556], ["O", 0.4905, 0.2901, 0.9095], ["O", 0.9819, 0.9813, 0.6502], ["O", 0.15, 0.323, 0.9626], ["O", 0.8599, 0.6669, 0.9615], ["O", 0.4772, 0.4906, 0.6484], ["O", 0.6569, 0.2051, 0.7586], ["O", 0.6728, 0.8145, 0.6497], ["O", 0.698, 0.8357, 0.9594], ["O", 0.2152, 0.4628, 0.8027], ["Al", 0.3213, 0.3451, 0.6633], ["O", 0.4892, 0.4746, 0.9608], ["O", 0.0698, 0.3075, 0.7105], ["O", 0.9372, 0.0067, 0.8459], ["O", 0.8342, 0.1814, 0.6478], ["O", 0.0131, 0.8155, 0.9162], ["O", 0.42, 0.1097, 0.8542], ["O", 0.1898, 0.8899, 0.6491], ["O", 0.6268, 0.9303, 0.7463], ["O", 0.3202, 0.9586, 0.9077], ["O", 0.7596, 0.6128, 0.6467], ["O", 0.1718, 0.6479, 0.915], ["Hf", 0.5201, 0.2691, 0.7848], ["O", 0.6393, 0.6403, 0.7453], ["Hf", 0.2801, 0.1241, 0.7259], ["Hf", 0.3374, 0.8088, 0.9343], ["O", 0.1217, 0.8944, 0.8585], ["O", 0.1803, 0.7962, 0.9598], ["O", 0.7628, 0.0851, 0.8048], ["O", 0.0199, 0.4981, 0.9616], ["O", 0.893, 0.2033, 0.8625], ["Hf", 0.006, 0.3581, 0.6757], ["Al", 0.1575, 0.0246, 0.666], ["Al", 0.7907, 0.2339, 0.7859], ["O", 0.9278, 0.6317, 0.6985], ["O", 0.8919, 0.6093, 0.8367], ["O", 0.1336, 0.5512, 0.6928], ["O", 0.7539, 0.7001, 0.8639], ["O", 0.5678, 0.0666, 0.6943], ["O", 0.9239, 0.7098, 0.7467], ["Hf", 0.2883, 0.9598, 0.8268], ["O", 0.3084, 0.4828, 0.9149], ["O", 0.9086, 0.2252, 0.7551], ["Hf", 0.9914, 0.1198, 0.7275], ["O", 0.8275, 0.0507, 0.6986], ["Hf", 0.4915, 0.1326, 0.8928], ["Hf", 0.1071, 0.4245, 0.7666], ["Hf", 0.6882, 0.9965, 0.9341], ["O", 0.6427, 0.9071, 0.8499], ["O", 0.3356, 0.3117, 0.6998], ["O", 0.5066, 0.8306, 0.909], ["O", 0.8741, 0.9316, 0.7483]]}, "structure_after_r2scan": {"lattice_angstrom": [[9.567, 5.524, 0.0], [-9.567, 5.524, 0.0], [0.0, 0.0, 46.083]], "sites_fractional": [["Ga", 0.9941, 0.503, 0.6092], ["Ga", 0.1655, 0.8395, 0.6102], ["Ga", 0.9938, 0.9997, 0.6095], ["Ga", 0.1641, 0.3383, 0.6093], ["Ga", 0.3343, 0.6771, 0.612], ["Ga", 0.3275, 0.1705, 0.6075], ["Ga", 0.4987, 0.5034, 0.6081], ["Ga", 0.664, 0.8345, 0.6098], ["Ga", 0.5047, 0.0068, 0.6046], ["Ga", 0.6627, 0.3324, 0.6078], ["Ga", 0.8238, 0.6641, 0.6087], ["Ga", 0.834, 0.1716, 0.6081], ["N", 0.1651, 0.6716, 0.5969], ["N", 0.3325, 0.005, 0.5946], ["N", 0.1583, 0.1684, 0.5945], ["N", 0.3309, 0.507, 0.5962], ["N", 0.4994, 0.8347, 0.5947], ["N", 0.4966, 0.335, 0.5948], ["N", 0.6619, 0.6692, 0.5941], ["N", 0.8298, 0.0014, 0.5954], ["N", 0.6709, 0.1732, 0.5927], ["N", 0.8287, 0.501, 0.5943], ["N", 0.9954, 0.8325, 0.5961], ["N", 0.0008, 0.3394, 0.595], ["Ga", 0.167, 0.6675, 0.5536], ["Ga", 0.3326, 0.0005, 0.5523], ["Ga", 0.1648, 0.1669, 0.5525], ["Ga", 0.3328, 0.5015, 0.5533], ["Ga", 0.5, 0.8321, 0.5526], ["Ga", 0.4999, 0.3337, 0.5524], ["Ga", 0.6662, 0.6672, 0.5523], ["Ga", 0.8327, 0.9998, 0.5529], ["Ga", 0.6681, 0.1682, 0.5514], ["Ga", 0.8329, 0.5002, 0.5524], ["Ga", 0.9994, 0.833, 0.5532], ["Ga", 0.0005, 0.3343, 0.5527], ["N", 0.0, 0.5, 0.5386], ["N", 0.1667, 0.8333, 0.5386], ["N", 0.0, 0.0, 0.5386], ["N", 0.1667, 0.3333, 0.5386], ["N", 0.3333, 0.6667, 0.5386], ["N", 0.3333, 0.1667, 0.5386], ["N", 0.5, 0.5, 0.5386], ["N", 0.6667, 0.8333, 0.5386], ["N", 0.5, 0.0, 0.5386], ["N", 0.6667, 0.3333, 0.5386], ["N", 0.8333, 0.6667, 0.5386], ["N", 0.8333, 0.1667, 0.5386], ["Ga", 0.0, 0.5, 0.4961], ["Ga", 0.1667, 0.8333, 0.4961], ["Ga", 0.0, 0.0, 0.4961], ["Ga", 0.1667, 0.3333, 0.4961], ["Ga", 0.3333, 0.6667, 0.4961], ["Ga", 0.3333, 0.1667, 0.4961], ["Ga", 0.5, 0.5, 0.4961], ["Ga", 0.6667, 0.8333, 0.4961], ["Ga", 0.5, 0.0, 0.4961], ["Ga", 0.6667, 0.3333, 0.4961], ["Ga", 0.8333, 0.6667, 0.4961], ["Ga", 0.8333, 0.1667, 0.4961], ["N", 0.1667, 0.6667, 0.4822], ["N", 0.3333, 1.0, 0.4822], ["N", 0.1667, 0.1667, 0.4822], ["N", 0.3333, 0.5, 0.4822], ["N", 0.5, 0.8333, 0.4822], ["N", 0.5, 0.3333, 0.4822], ["N", 0.6667, 0.6667, 0.4822], ["N", 0.8333, 1.0, 0.4822], ["N", 0.6667, 0.1667, 0.4822], ["N", 0.8333, 0.5, 0.4822], ["N", 0.0, 0.8333, 0.4822], ["N", 1.0, 0.3333, 0.4822], ["Ga", 0.1667, 0.6667, 0.4398], ["Ga", 0.3333, 1.0, 0.4398], ["Ga", 0.1667, 0.1667, 0.4398], ["Ga", 0.3333, 0.5, 0.4398], ["Ga", 0.5, 0.8333, 0.4398], ["Ga", 0.5, 0.3333, 0.4398], ["Ga", 0.6667, 0.6667, 0.4398], ["Ga", 0.8333, 1.0, 0.4398], ["Ga", 0.6667, 0.1667, 0.4398], ["Ga", 0.8333, 0.5, 0.4398], ["Ga", 0.0, 0.8333, 0.4398], ["Ga", 1.0, 0.3333, 0.4398], ["N", 0.0, 0.5, 0.4259], ["N", 0.1667, 0.8333, 0.4259], ["N", 0.0, 0.0, 0.4259], ["N", 0.1667, 0.3333, 0.4259], ["N", 0.3333, 0.6667, 0.4259], ["N", 0.3333, 0.1667, 0.4259], ["N", 0.5, 0.5, 0.4259], ["N", 0.6667, 0.8333, 0.4259], ["N", 0.5, 0.0, 0.4259], ["N", 0.6667, 0.3333, 0.4259], ["N", 0.8333, 0.6667, 0.4259], ["N", 0.8333, 0.1667, 0.4259], ["Ga", 0.0, 0.5, 0.3834], ["Ga", 0.1667, 0.8333, 0.3834], ["Ga", 0.0, 0.0, 0.3834], ["Ga", 0.1667, 0.3333, 0.3834], ["Ga", 0.3333, 0.6667, 0.3834], ["Ga", 0.3333, 0.1667, 0.3834], ["Ga", 0.5, 0.5, 0.3834], ["Ga", 0.6667, 0.8333, 0.3834], ["Ga", 0.5, 0.0, 0.3834], ["Ga", 0.6667, 0.3333, 0.3834], ["Ga", 0.8333, 0.6667, 0.3834], ["Ga", 0.8333, 0.1667, 0.3834], ["N", 0.1667, 0.6667, 0.3695], ["N", 0.3333, 1.0, 0.3695], ["N", 0.1667, 0.1667, 0.3695], ["N", 0.3333, 0.5, 0.3695], ["N", 0.5, 0.8333, 0.3695], ["N", 0.5, 0.3333, 0.3695], ["N", 0.6667, 0.6667, 0.3695], ["N", 0.8333, 1.0, 0.3695], ["N", 0.6667, 0.1667, 0.3695], ["N", 0.8333, 0.5, 0.3695], ["N", 0.0, 0.8333, 0.3695], ["N", 1.0, 0.3333, 0.3695], ["H", 0.3333, 1.0, 0.3474], ["H", 0.1667, 0.1667, 0.3474], ["H", 0.3333, 0.5, 0.3474], ["H", 0.5, 0.8333, 0.3474], ["H", 0.6667, 0.6667, 0.3474], ["H", 0.6667, 0.1667, 0.3474], ["H", 0.8333, 0.5, 0.3474], ["H", 0.0, 0.8333, 0.3474], ["H", 1.0, 0.3333, 0.3474], ["Ga", 0.0046, 0.4973, 0.0012], ["Ga", 0.1706, 0.8282, 0.999], ["Ga", 0.9982, 0.9934, 0.0002], ["Ga", 0.1666, 0.3319, 0.0024], ["Ga", 0.3391, 0.6645, 0.0001], ["Ga", 0.3342, 0.1657, 0.0003], ["Ga", 0.5013, 0.4953, 0.0015], ["Ga", 0.6728, 0.8319, 0.9995], ["Ga", 0.5065, 0.999, 0.9983], ["Ga", 0.6673, 0.3291, 0.9996], ["Ga", 0.838, 0.6621, 0.001], ["Ga", 0.8355, 0.1638, 0.9992], ["N", 0.1729, 0.6644, 0.0145], ["N", 0.3378, 0.9991, 0.0121], ["N", 0.1658, 0.1621, 0.0138], ["N", 0.3357, 0.498, 0.0144], ["N", 0.5053, 0.8321, 0.0134], ["N", 0.4996, 0.3297, 0.0149], ["N", 0.6698, 0.6636, 0.0135], ["N", 0.8361, 0.9976, 0.0143], ["N", 0.6689, 0.1635, 0.0136], ["N", 0.8357, 0.4953, 0.014], ["N", 0.0054, 0.8312, 0.0138], ["N", 0.9991, 0.329, 0.0147], ["Ga", 0.1677, 0.6666, 0.0564], ["Ga", 0.3344, 0.9998, 0.0554], ["Ga", 0.1664, 0.1656, 0.0564], ["Ga", 0.3338, 0.5004, 0.0567], ["Ga", 0.501, 0.8336, 0.0558], ["Ga", 0.5, 0.3327, 0.0566], ["Ga", 0.6672, 0.6668, 0.0562], ["Ga", 0.8337, 0.0001, 0.0562], ["Ga", 0.6668, 0.166, 0.0558], ["Ga", 0.8333, 0.499, 0.0563], ["Ga", 0.0012, 0.8335, 0.0562], ["Ga", 0.9989, 0.3324, 0.0566], ["N", 0.0, 0.5, 0.0702], ["N", 0.1667, 0.8333, 0.0702], ["N", 0.0, 0.0, 0.0702], ["N", 0.1667, 0.3333, 0.0702], ["N", 0.3333, 0.6667, 0.0702], ["N", 0.3333, 0.1667, 0.0702], ["N", 0.5, 0.5, 0.0702], ["N", 0.6667, 0.8333, 0.0702], ["N", 0.5, 0.0, 0.0702], ["N", 0.6667, 0.3333, 0.0702], ["N", 0.8333, 0.6667, 0.0702], ["N", 0.8333, 0.1667, 0.0702], ["Ga", 0.0, 0.5, 0.1127], ["Ga", 0.1667, 0.8333, 0.1127], ["Ga", 0.0, 0.0, 0.1127], ["Ga", 0.1667, 0.3333, 0.1127], ["Ga", 0.3333, 0.6667, 0.1127], ["Ga", 0.3333, 0.1667, 0.1127], ["Ga", 0.5, 0.5, 0.1127], ["Ga", 0.6667, 0.8333, 0.1127], ["Ga", 0.5, 0.0, 0.1127], ["Ga", 0.6667, 0.3333, 0.1127], ["Ga", 0.8333, 0.6667, 0.1127], ["Ga", 0.8333, 0.1667, 0.1127], ["N", 0.1667, 0.6667, 0.1266], ["N", 0.3333, 1.0, 0.1266], ["N", 0.1667, 0.1667, 0.1266], ["N", 0.3333, 0.5, 0.1266], ["N", 0.5, 0.8333, 0.1266], ["N", 0.5, 0.3333, 0.1266], ["N", 0.6667, 0.6667, 0.1266], ["N", 0.8333, 1.0, 0.1266], ["N", 0.6667, 0.1667, 0.1266], ["N", 0.8333, 0.5, 0.1266], ["N", 0.0, 0.8333, 0.1266], ["N", 1.0, 0.3333, 0.1266], ["Ga", 0.1667, 0.6667, 0.1691], ["Ga", 0.3333, 1.0, 0.1691], ["Ga", 0.1667, 0.1667, 0.1691], ["Ga", 0.3333, 0.5, 0.1691], ["Ga", 0.5, 0.8333, 0.1691], ["Ga", 0.5, 0.3333, 0.1691], ["Ga", 0.6667, 0.6667, 0.1691], ["Ga", 0.8333, 1.0, 0.1691], ["Ga", 0.6667, 0.1667, 0.1691], ["Ga", 0.8333, 0.5, 0.1691], ["Ga", 0.0, 0.8333, 0.1691], ["Ga", 1.0, 0.3333, 0.1691], ["N", 0.0, 0.5, 0.183], ["N", 0.1667, 0.8333, 0.183], ["N", 0.0, 0.0, 0.183], ["N", 0.1667, 0.3333, 0.183], ["N", 0.3333, 0.6667, 0.183], ["N", 0.3333, 0.1667, 0.183], ["N", 0.5, 0.5, 0.183], ["N", 0.6667, 0.8333, 0.183], ["N", 0.5, 0.0, 0.183], ["N", 0.6667, 0.3333, 0.183], ["N", 0.8333, 0.6667, 0.183], ["N", 0.8333, 0.1667, 0.183], ["Ga", 0.0, 0.5, 0.2254], ["Ga", 0.1667, 0.8333, 0.2254], ["Ga", 0.0, 0.0, 0.2254], ["Ga", 0.1667, 0.3333, 0.2254], ["Ga", 0.3333, 0.6667, 0.2254], ["Ga", 0.3333, 0.1667, 0.2254], ["Ga", 0.5, 0.5, 0.2254], ["Ga", 0.6667, 0.8333, 0.2254], ["Ga", 0.5, 0.0, 0.2254], ["Ga", 0.6667, 0.3333, 0.2254], ["Ga", 0.8333, 0.6667, 0.2254], ["Ga", 0.8333, 0.1667, 0.2254], ["N", 0.1667, 0.6667, 0.2393], ["N", 0.3333, 1.0, 0.2393], ["N", 0.1667, 0.1667, 0.2393], ["N", 0.3333, 0.5, 0.2393], ["N", 0.5, 0.8333, 0.2393], ["N", 0.5, 0.3333, 0.2393], ["N", 0.6667, 0.6667, 0.2393], ["N", 0.8333, 1.0, 0.2393], ["N", 0.6667, 0.1667, 0.2393], ["N", 0.8333, 0.5, 0.2393], ["N", 0.0, 0.8333, 0.2393], ["N", 1.0, 0.3333, 0.2393], ["H", 0.3333, 1.0, 0.2615], ["H", 0.1667, 0.1667, 0.2615], ["H", 0.3333, 0.5, 0.2615], ["H", 0.5, 0.8333, 0.2615], ["H", 0.6667, 0.6667, 0.2615], ["H", 0.6667, 0.1667, 0.2615], ["H", 0.8333, 0.5, 0.2615], ["H", 0.0, 0.8333, 0.2615], ["H", 1.0, 0.3333, 0.2615], ["O", 0.5341, 0.7263, 0.7977], ["O", 0.1749, 0.3595, 0.6511], ["O", 0.8173, 0.5812, 0.9078], ["O", 0.6999, 0.3195, 0.8077], ["O", 0.8218, 0.14, 0.9599], ["O", 0.9489, 0.3982, 0.7991], ["Al", 0.7987, 0.6702, 0.7199], ["O", 0.6119, 0.6494, 0.9169], ["O", 0.8453, 0.8242, 0.7978], ["O", 0.0, 0.9918, 0.9591], ["Al", 0.8341, 0.2932, 0.886], ["O", 0.9529, 0.4239, 0.9088], ["Hf", 0.6889, 0.8134, 0.7692], ["O", 0.7838, 0.3912, 0.8629], ["O", 0.1596, 0.0935, 0.8995], ["Al", 0.3265, 0.653, 0.6868], ["Al", 0.8315, 0.929, 0.6727], ["O", 0.5407, 0.0305, 0.6434], ["Al", 0.4986, 0.3294, 0.9463], ["Hf", 0.0753, 0.1813, 0.8716], ["Hf", 0.1284, 0.4441, 0.9295], ["O", 0.6565, 0.5195, 0.6981], ["O", 0.3777, 0.0885, 0.7929], ["O", 0.4634, 0.615, 0.6939], ["O", 0.2353, 0.3167, 0.8509], ["O", 0.9616, 0.4881, 0.6486], ["O", 0.3513, 0.7316, 0.6514], ["O", 0.107, 0.0687, 0.6997], ["O", 0.477, 0.3997, 0.8062], ["Hf", 0.3654, 0.4699, 0.8247], ["O", 0.3254, 0.1918, 0.9593], ["O", 0.7902, 0.9216, 0.9062], ["O", 0.6597, 0.3098, 0.6479], ["O", 0.6821, 0.1472, 0.9023], ["O", 0.3708, 0.8405, 0.8272], ["O", 0.304, 0.4753, 0.7468], ["Hf", 0.819, 0.7763, 0.9309], ["Al", 0.8545, 0.4415, 0.8246], ["Al", 0.7983, 0.5625, 0.8705], ["O", 0.1901, 0.9146, 0.7388], ["O", 0.5137, 0.9702, 0.9579], ["O", 0.7831, 0.7798, 0.6937], ["Al", 0.6859, 0.1749, 0.6642], ["O", 0.0582, 0.2474, 0.9115], ["Hf", 0.0311, 0.9003, 0.7662], ["O", 0.3666, 0.6608, 0.9593], ["O", 0.4566, 0.6458, 0.8519], ["O", 0.321, 0.0544, 0.6892], ["Hf", 0.1134, 0.7088, 0.7227], ["Hf", 0.7051, 0.1094, 0.728], ["O", 0.2875, 0.1875, 0.6463], ["Al", 0.4985, 0.7959, 0.8278], ["Hf", 0.7974, 0.4844, 0.6725], ["Hf", 0.938, 0.8222, 0.8341], ["O", 0.4592, 0.3015, 0.7457], ["O", 0.1122, 0.5925, 0.7534], ["Al", 0.8089, 0.0563, 0.8389], ["O", 0.1024, 0.8815, 0.8051], ["Al", 0.159, 0.9341, 0.8953], ["O", 0.6328, 0.3169, 0.9615], ["O", 0.8117, 0.3114, 0.6925], ["Al", 0.6314, 0.6442, 0.6705], ["Hf", 0.6125, 0.7603, 0.8814], ["O", 0.3252, 0.797, 0.7055], ["Al", 0.454, 0.5847, 0.9377], ["Hf", 0.9866, 0.619, 0.9318], ["Hf", 0.4608, 0.4826, 0.7277], ["Hf", 0.1427, 0.1607, 0.9402], ["Hf", 0.385, 0.9316, 0.6725], ["O", 0.1456, 0.1208, 0.7554], ["O", 0.4892, 0.2934, 0.9094], ["O", 0.9893, 0.9852, 0.6502], ["O", 0.1542, 0.3255, 0.9624], ["O", 0.8627, 0.6701, 0.9614], ["O", 0.4832, 0.494, 0.6484], ["O", 0.6614, 0.2085, 0.7589], ["O", 0.681, 0.8178, 0.6496], ["O", 0.6988, 0.8365, 0.9594], ["O", 0.2203, 0.4571, 0.8005], ["Al", 0.3282, 0.349, 0.6633], ["O", 0.4899, 0.4774, 0.9608], ["O", 0.0758, 0.3189, 0.7136], ["O", 0.9457, 0.0116, 0.846], ["O", 0.8403, 0.1856, 0.6479], ["O", 0.0185, 0.8178, 0.9161], ["O", 0.4263, 0.1129, 0.8542], ["O", 0.1958, 0.894, 0.6493], ["O", 0.6335, 0.9319, 0.7468], ["O", 0.3259, 0.9635, 0.9078], ["O", 0.7665, 0.6158, 0.6467], ["O", 0.1749, 0.6519, 0.915], ["Hf", 0.5275, 0.2727, 0.785], ["O", 0.6512, 0.6452, 0.7454], ["Hf", 0.2895, 0.1319, 0.726], ["Hf", 0.3407, 0.8128, 0.9341], ["O", 0.13, 0.8965, 0.8585], ["O", 0.187, 0.802, 0.9602], ["O", 0.7701, 0.0899, 0.8053], ["O", 0.0243, 0.5018, 0.9617], ["O", 0.898, 0.2063, 0.8629], ["Hf", 0.0138, 0.3632, 0.677], ["Al", 0.1657, 0.0294, 0.6662], ["Al", 0.797, 0.2379, 0.7862], ["O", 0.935, 0.6343, 0.6988], ["O", 0.8976, 0.6135, 0.8364], ["O", 0.1435, 0.5576, 0.6924], ["O", 0.7613, 0.7055, 0.8642], ["O", 0.5761, 0.0702, 0.6947], ["O", 0.9339, 0.7155, 0.7468], ["Hf", 0.2958, 0.9627, 0.8268], ["O", 0.3145, 0.4908, 0.9147], ["O", 0.9078, 0.2221, 0.755], ["Hf", 0.9971, 0.1223, 0.7277], ["O", 0.8372, 0.0563, 0.6982], ["Hf", 0.4958, 0.1386, 0.8928], ["Hf", 0.113, 0.4249, 0.7643], ["Hf", 0.6911, 0.9983, 0.934], ["O", 0.6496, 0.9093, 0.85], ["O", 0.3432, 0.3183, 0.6998], ["O", 0.5098, 0.831, 0.9094], ["O", 0.8826, 0.9357, 0.7483]]}, "definitions": "The barrier for holes is the channel's valence edge less the insulator's, and that for electrons is the insulator's conduction edge less the channel's. By our own rule, the glass's valence edge passes over one filled level for every 20 anions, which in oxides usually puts it 0.2 to 0.7 eV under the highest, and with nitrogen can put it further. Its conduction edge passes over up to as many empty levels that are spread over fewer than ten atoms.", "run_times": ["r²SCAN and HSE06 on the channel's crystal (4 atoms): 11 s on 16 vCPUs (Intel Xeon).", "melt, quench and vibrations of the glass with PET-MAD, 6 runs (112 atoms): 1,629 to 2,533 s each on 4 vCPUs (AMD EPYC).", "r²SCAN relaxation of the glass in the DFT code, 6 runs (112 atoms): 223 to 724 s each on 16 vCPUs (AMD EPYC, Intel Xeon).", "levels of the glass in the DFT code, once with HSE06 and twice with dielectric-dependent PBE0, 6 runs (112 atoms): 414 to 774 s each on 16 vCPUs (AMD EPYC, Intel Xeon).", "melt and quench of the insulator on the channel with PET-MAD, 10 runs (289 atoms): 720 to 1,611 s each on 16 vCPUs (AMD EPYC, Intel Xeon).", "r²SCAN relaxation of the stack in the DFT code, 10 runs (379 atoms): 372 to 652 s each on 16 vCPUs (AMD EPYC, Intel Xeon)."]}